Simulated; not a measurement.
{"formula": "La2Cu5Ge3", "space_group": "Ibam", "property": "optical response and colour of a metal", "method": {"name": "r²SCAN", "program": "dft", "known_error": "In our tests on 21 metals, its reflectance near 633 nm missed the measured one by 4 percentage points in the median, but by 19 to 28 in copper, TiN and AuAl₂, and in an earlier test by 38 in VN."}, "notes": ["The spectrum is that of independent particles, without local fields or spin–orbit coupling. The free electrons' damping isn't calculated, but taken as 0.1 eV. The transitions between bands are smeared by 0.1 eV, and their lifetimes, which would smooth peaks and dips, are left out.", "A reflectance is a flat surface's at normal incidence, and the colour is that of its mirror reflection in daylight. They and ε are means over polarisations. The film is free-standing and has that mean ε, and the sunlight is AM1.5G. The sphere is far smaller than the wavelength, and a value for a range is a mean over photon energy.", "r²SCAN puts the filled d bands of Cu too high, so any transitions from them begin too low, in a true metal by some tenths of an eV. r²SCAN misplaces the f levels of La, so the transitions from or to them are unreliable.", "The lowest plasmon is taken as the first energy at which ε₁ rises through zero with an ε₂ under 2, or under 5 if that zero is sharp. The strongest peak of energy loss can lie far higher. Over 8 eV ε₁ often grazes zero, so the plasmon can be many eV wide, and another zero could have counted. Its energy hasn't been tested against measurement."], "values": {"unscreened_plasma_energy_of_free_electrons_eV": 3.15, "least_unscreened_plasma_energy_over_polarisations_eV": 3.07, "polarisation_of_plasmon_and_onset": "none, as they are those of the mean ε", "lowest_plasmon_eV": 14.06, "interband_onset_eV": null, "reflectance_percent": {"450 nm": 43, "550 nm": 42, "633 nm": 48, "650 nm": 50}, "permittivity_at_633_nm": {"ε1": -2.0, "ε2": 11}, "interband_ε2": {"0.5 eV": 100, "0.75 eV": 47, "1 eV": 32, "1.25 eV": 22, "1.5 eV": 15, "2 eV": 10, "3 eV": 11, "5 eV": 8.3}, "plasmonic_quality_−ε1/ε2_at_633_nm": 0.18, "colour_CIELAB": {"L*": 71, "a*": 4, "b*": -1, "C*": 4}, "sunlight_absorbed_by_an_opaque_piece_percent": 42, "daylight_through_a_10_nm_film_percent": 37, "width_of_hyperbolic_range_eV": 0.0, "absorption_of_a_small_sphere_in_water_um2_per_um3": {"400 to 700 nm": 20, "700 to 1350 nm": 7.0}, "mean_interband_ε2_from_800_to_2500_nm": 37}, "structure": {"cell": {"a": 9.883, "b": 11.932, "c": 6.049}, "sites": [["La", "8j", 0.2502, 0.3755, 0], ["Cu", "4a", 0, 0, 0.25], ["Cu", "8g", 0, 0.245, 0.25], ["Cu", "8j", 0.1235, 0.6235, 0], ["Ge", "4b", 0.5, 0, 0.25], ["Ge", "8j", 0.1319, 0.1272, 0]], "relaxed_in": "r²SCAN", "starting_structure": "a calculated one from the Alexandria database"}, "ground_state": {"method": "r²SCAN", "program": "dft", "energy_above_hull_meV_per_atom": 51, "magnetic_order": "none"}, "notes_on_the_results": {"notes": ["The free electrons' plasma energy is 3.15 eV (3.1 along a, 3.1 along b and 3.3 along c). The mean ε₁ first rises through zero at 2.09 eV, but with an ε₂ of 11 that is too damped to count as a plasmon. The lowest zero that is sharp, or has little loss, is the plasmon at 14.06 eV.", "The mean ε₂ of the transitions between bands is already over 1 at 0.3 eV, the lowest energy that is looked at, so no onset is given. A clear window, in which it stays under 1 just above the plasmon, is looked for only where the plasmon lies under 5 eV.", "At 633 nm, depending on the polarisation, it reflects 47% along a, 52% along b and 44% along c, a contrast of 8 points.", "The absorption of a small sphere of it in water has no strong, clear peak between 0.5 and 5 eV, but rises to 58 μm² per μm³ by 5 eV. The sphere's plasmon needs ε₁ near −3.5 and a small ε₂.", "From 2.87 eV to 3.47 eV, ε₁ is negative for one polarisation and positive for another, and that is the widest of several such stretches. But to count as hyperbolic it has to be larger in size than ε₂ in both, and no such range is 0.05 eV wide. Within that stretch it comes nearest at 3.28 eV, where ε is 2.4 + 11i along a, −0.92 + 10i along b and −0.02 + 11i along c."]}, "run_times": {"this_property": ["r²SCAN single point with independent-particle optics (20 atoms, 192 k-points, 96-point k-mesh for the optics, 313 bands, k·p interpolation between the k-points): 2.1 min on 16 vCPUs (Intel Xeon)."]}}